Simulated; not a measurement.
{"formula": "Sr2LaBiO6", "space_group": "C2/m", "property": "Bader charges", "method": {"name": "r²SCAN, with Bader's analysis of the density", "program": "our DFT code", "known_error": "In our tests on over 100 crystals, our DFT code's and VASP's mean charges of an element differed by 0.01 e in the median, and by about 0.3 e at most, in perchlorates, where our DFT code's match a calculation with all the electrons."}, "notes": ["A Bader charge is not an oxidation state: in a salt it's usually smaller, and in an alloy it also counts how the atoms share the space.", "Our own script averages the atoms' charges, and gives any maximum of the density on a bond between two like atoms of a non-metal or metalloid to those atoms.", "The values leave out spin–orbit coupling.", "The remaining notes are on the crystal's structure and ground state.", "The gap in r²SCAN is typically 20 to 30% too narrow, by our tests."], "caution": "The crystal's structure or ground state is in some doubt; see the notes after the results.", "values": {"mean_charges_e": {"Sr": 1.63, "La": 2.11, "Bi": 2.58, "O": -1.33}, "mean_basin_volumes_Å3": {"Sr": 17.9, "La": 18.2, "Bi": 12.5, "O": 15.7}}, "structure": {"cell": {"a": 10.412, "b": 6.103, "c": 6.107, "beta": 124.15}, "sites": [["Sr", "4i", 0.246, 0, 0.7223], ["La", "2a", 0, 0, 0], ["Bi", "2d", 0, 0.5, 0.5], ["O", "4i", 0.2699, 0, 0.1567], ["O", "8j", 0.0656, 0.2598, 0.3337]], "relaxed_in": "r²SCAN", "starting_structure": "a guess, made by putting other elements into a known structure and scaling its cell"}, "ground_state": {"method": "r²SCAN", "program": "our DFT code", "energy_above_hull_meV_per_atom": 21, "magnetic_order": "none"}, "notes_on_the_results": {"notes": ["The remaining notes are on the crystal's structure and ground state.", "The crystal lies 21 meV per atom above another structure of this formula, one from the Materials Project in space group P2_1/c."]}, "run_times": {"this_property": ["Our DFT code, r²SCAN single point with Bader charges (10 atoms, 6×6×6 k-mesh): 28 s on 4 vCPUs (Intel Xeon)."]}}